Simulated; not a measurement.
{"property": "hyperfine couplings of a paramagnetic defect, as ESR and ENDOR would see them", "host": "β-Si₃N₄", "formula": "Si3N4", "defect": "As on a site of Si", "symbol": "As_Si", "charge": 0, "spin_S": "1/2", "method": "Every coupling is calculated by DFT, and not measured, in the plane-wave PAW program VASP 6.6.1 (a patched build), with the tensors as in Szász, Hornos, Marsman and Gali (Phys. Rev. B 88, 075202). Each is under its method's name: the screened hybrid HSE06; DD-PBE0, an unscreened hybrid with a share of 1/ε∞ = 0.248 of exact exchange (with ε∞ from r²SCAN in our DFT code); the meta-GGA r²SCAN; or the GGA PBEsol. With less exact exchange a trapped carrier tends to spread further. The cell has 168 sites, on r²SCAN's lattice from our DFT code, with the Γ point alone, a cutoff of 400 eV and the PAW files As_GW, N and Si_GW. The starting structure and the spin came from an earlier search over sites, shapes and spins, in r²SCAN and HSE06 in our DFT code. HSE06 relaxed it at that spin, aiming at forces under 0.05 eV/Å. Each method was then made self-consistent at that one structure and spin, from HSE06's orbitals. The contact term includes VASP's perturbative term for the core's polarisation at N, which VASP finds with a GGA's potential in every method. It leaves out the frozen core's polarisation at As and Si. The calculation is scalar-relativistic, with no spin–orbit coupling, and so has no g shift and no orbital term. It has no vibrations either. Nuclear spins, moments and abundances are from EasySpin's table, after Stone (IAEA INDC(NDS)-0658 and 0650).", "lab_check": "For nuclei other than transition-metal guests' own, the method passed its check against 73 measured couplings of 45 centres: HSE06's median error in a coupling's size was 7%, with 65 within 30%. DD-PBE0's was 7%, r²SCAN's 10% and PBEsol's 19%. HSE06's median error in 16 measured quadrupole couplings' sizes was 8%, and 58 of 71 centres had the point group of their source's model. Signs weren't checked, and many of the measured values were read from abstracts or from others' tables. Another 8 measured centres have no finished calculation.", "known_error": "In tests in HSE06 on a few centres, the largest coupling of the atom with the most spin changed by up to 7% in a cell twice as large (5 centres, in SiC, AlN, Si₃N₄ and HfO₂), by up to 3% with a higher cutoff and finer grids (9 centres), and by under 1% when relaxed further (10). In the first two of those tests, weaker couplings changed by up to 11% and 6%. All of those were at the Γ point. For five more centres in smaller cells of InGaZnO₄, In₂O₃ and ZnO, three of them at a mean-value point, the higher cutoff and finer grids changed none by over 4%. In narrower gaps the spin reaches further, and the errors are larger: for Se⁺ in Si, in PBEsol, 512 sites on a mesh changed the nearest Si's coupling by about 20%, and a weaker one by over a factor of two. Each PAW file was tested on a few small radicals or free ions, against all-electron X2C in PySCF in the same functional, with the coupling's operator by our own code. Each isotope below has VASP's error in a for the worst test with s-like spin, and for the worst with pure p or d spin, whose a comes from polarisation alone, where there was such a test. Those errors are percentages of the all-electron HSE06 value, and a positive one lies on the side away from zero. With p or d spin, much of r²SCAN's and PBEsol's difference from HSE06 in a is this error in the core's treatment, so b and the atoms' spins compare the functionals more fairly. The field gradients weren't tested in that way. Quadrupole couplings of B, Zn, Ga, Ge and In may be somewhat off. Searching 47 defects again, with three times the random moves, found a state that was over 0.1 eV lower at 5 of their 154 stable charges (3%), all in oxides.", "definitions": "Couplings are for H = S·A·I, with the state's whole spin S, and include the sign of the isotope's magnetic moment. The isotropic part a is the contact term. The axial part b is half of the dipolar principal value of largest size, so an axial tensor has a + 2b along its axis and a − b across it. At g = 2, 28.0 MHz splits a line by 1 mT. Vzz is the electric field gradient's principal value of largest size, and η is |Vxx − Vyy|/|Vzz|. In the methods other than HSE06, b and Vzz are from the principal values whose axes lie nearest to HSE06's. An atom's spin is the net spin, in electrons, of all the space that is nearer to it than to any other atom, so a vacancy's is shared among its neighbours. The parts by angular momentum are those within its PAW sphere, which misses much of a diffuse orbital and can take in some of a neighbour's. Places are in Å from the defect's middle. They and the axes are in the Cartesian frame of the primitive cell below. A small v is a vacancy.", "notes": ["In the search this charge was never the lowest, at any Fermi level in the gap, so it would be seen only out of equilibrium, as after light or irradiation."], "structure_in_HSE06": {"in_words": "One As lies on a 4-fold site of Si, with 4 N at 1.84 to 1.93 Å.", "atoms_as_element_x_y_z_spin": ["As 0.00 0.00 0.00 0.30", "N 1.38 -1.22 0.00 0.07", "N -1.45 -1.16 0.00 0.03", "N -0.16 0.89 -1.70 0.22", "N -0.16 0.89 1.70 0.22"]}, "spin_on_all_atoms_by_element": {"HSE06": {"As": 0.3, "N": 0.61, "Si": 0.09}, "DD-PBE0": {"As": 0.3, "N": 0.61, "Si": 0.09}, "r²SCAN": {"As": 0.3, "N": 0.61, "Si": 0.09}, "PBEsol": {"As": 0.28, "N": 0.61, "Si": 0.11}}, "isotopes": {"⁷⁵As": {"I": "3/2", "γ/2π_MHz/T": 7.315, "Q_barn": 0.314, "natural_abundance_percent": 100.0, "tests_on_radicals": {"with s-like spin": {"all_electron_a_in_HSE06_MHz": 1127, "VASP's_error_percent": {"HSE06": 2, "r²SCAN": -3, "PBEsol": 3}}, "with pure p spin": {"all_electron_a_in_HSE06_MHz": -25.0, "VASP's_error_percent": {"HSE06": 43, "r²SCAN": 218, "PBEsol": -30}}, "VASP's_error_in_b_in_HSE06_percent": 1}}, "¹⁴N": {"I": "1", "γ/2π_MHz/T": 3.078, "Q_barn": 0.02044, "natural_abundance_percent": 99.632, "tests_on_radicals": {"with s-like spin": {"all_electron_a_in_HSE06_MHz": 127, "VASP's_error_percent": {"HSE06": 2, "r²SCAN": 13, "PBEsol": 5}}, "with pure p spin": {"all_electron_a_in_HSE06_MHz": 26.2, "VASP's_error_percent": {"HSE06": 6, "r²SCAN": 67, "PBEsol": 22}}, "VASP's_error_in_b_in_HSE06_percent": 3}}, "²⁹Si": {"I": "1/2", "γ/2π_MHz/T": -8.465, "natural_abundance_percent": 4.6832, "tests_on_radicals": {"with s-like spin": {"all_electron_a_in_HSE06_MHz": -416, "VASP's_error_percent": {"HSE06": 1, "r²SCAN": -5, "PBEsol": 2}}, "with pure p spin": {"all_electron_a_in_HSE06_MHz": -145, "VASP's_error_percent": {"HSE06": 3, "r²SCAN": -15, "PBEsol": 8}}, "VASP's_error_in_b_in_HSE06_percent": -1}}}, "about_the_shells": "No symmetry was imposed on the runs. The approximate point group has those of the crystal's operations that keep the nearby atoms within 0.07 Å (0.2 Å in a flexible network, if its bonds match), and the main spins and their couplings within 15%, in HSE06 or on a mesh if one was run. Spins and tensors are averaged over it, since the supercell and its k-point often have less symmetry than the defect. Where they split like nuclei by more than that, the group found is too low. A shell is the nuclei of one element that lie about as far from the defect's middle and whose principal values match within about 5% of the largest, by symmetry or by chance. Its values are their mean, and its place, neighbours and axis are those of one of them. Only the defect's own atoms, those with the most spin and the most strongly coupled are given, and none that lies nearly as close to the defect's image in the next cell. The values are for one frozen structure, whose spin can be gathered on fewer atoms than ESR finds. A real centre that hops or tunnels between like distortions shows their average, and one on another of the host's sites may differ.", "approximate_point_group": "Cs", "shells": [{"nucleus": "⁷⁵As", "count": 1, "role": "the defect's own and the one with the most spin in HSE06", "place_Å": "0.00 0.00 0.00", "neighbours": "4 N at 1.84 to 1.93 Å", "spin_on_each_atom": {"HSE06": 0.3, "DD-PBE0": 0.299, "r²SCAN": 0.3, "PBEsol": 0.285}, "spin_in_its_sphere_in_HSE06": {"s": 0.198, "p": 0.039, "d": 0.012}, "isotropic_a_MHz": {"HSE06": 5068, "DD-PBE0": 5076, "r²SCAN": 4964, "PBEsol": 4864}, "axial_b_MHz": {"HSE06": 53.7, "DD-PBE0": 53.7, "r²SCAN": 52.3, "PBEsol": 36.3}, "principal_values_in_HSE06_MHz": [5176, 5041, 4988], "axis_of_b_in_HSE06": "0.33 0.94 0.00", "quadrupole_coupling_eQVzz/h_MHz": {"HSE06": -52.9, "DD-PBE0": -53.0, "r²SCAN": -48.2, "PBEsol": -34.6}, "η_in_HSE06": 0.28}, {"nucleus": "¹⁴N", "count": 2, "place_Å": "-0.16 0.89 1.70", "from_the_nearest_atom_with_the_most_spin_Å": 1.93, "neighbours": "2 Si at 1.68 to 1.71 Å and 1 As at 1.93 Å", "spin_on_each_atom": {"HSE06": 0.224, "DD-PBE0": 0.224, "r²SCAN": 0.224, "PBEsol": 0.208}, "spin_in_its_sphere_in_HSE06": {"s": 0.031, "p": 0.141}, "isotropic_a_MHz": {"HSE06": 91.9, "DD-PBE0": 92.0, "r²SCAN": 96.8, "PBEsol": 82.0}, "core's_part_of_a_in_HSE06_MHz": -9.49, "axial_b_MHz": {"HSE06": 10.9, "DD-PBE0": 11.0, "r²SCAN": 11.1, "PBEsol": 9.88}, "principal_values_in_HSE06_MHz": [114, 81.0, 80.9], "axis_of_b_in_HSE06": "-0.23 0.34 0.91", "quadrupole_coupling_eQVzz/h_MHz": {"HSE06": -2.52, "DD-PBE0": -2.52, "r²SCAN": -2.44, "PBEsol": -2.36}, "η_in_HSE06": 0.68}, {"nucleus": "¹⁴N", "count": 1, "place_Å": "1.38 -1.22 0.00", "from_the_nearest_atom_with_the_most_spin_Å": 1.84, "neighbours": "2 Si at 1.73 Å and 1 As at 1.84 Å", "spin_on_each_atom": {"HSE06": 0.068, "DD-PBE0": 0.068, "r²SCAN": 0.068, "PBEsol": 0.07}, "spin_in_its_sphere_in_HSE06": {"s": 0.011, "p": 0.04}, "isotropic_a_MHz": {"HSE06": 32.2, "DD-PBE0": 32.3, "r²SCAN": 34.4, "PBEsol": 32.3}, "core's_part_of_a_in_HSE06_MHz": -2.54, "axial_b_MHz": {"HSE06": 3.49, "DD-PBE0": 3.51, "r²SCAN": 3.51, "PBEsol": 3.4}, "principal_values_in_HSE06_MHz": [39.2, 29.0, 28.4], "axis_of_b_in_HSE06": "-0.68 0.73 0.00", "quadrupole_coupling_eQVzz/h_MHz": {"HSE06": -3.06, "DD-PBE0": -3.06, "r²SCAN": -3.02, "PBEsol": -2.83}, "η_in_HSE06": 0.78}, {"nucleus": "²⁹Si", "count": 2, "place_Å": "-0.07 -0.14 -3.02", "from_the_nearest_atom_with_the_most_spin_Å": 3.02, "neighbours": "4 N at 1.68 to 1.73 Å", "spin_on_each_atom": {"HSE06": 0.023, "DD-PBE0": 0.023, "r²SCAN": 0.022, "PBEsol": 0.024}, "spin_in_its_sphere_in_HSE06": {"s": 0.002, "p": 0.006, "d": 0.008}, "isotropic_a_MHz": {"HSE06": -18.8, "DD-PBE0": -18.9, "r²SCAN": -19.2, "PBEsol": -20.5}, "axial_b_MHz": {"HSE06": -3.33, "DD-PBE0": -3.33, "r²SCAN": -3.4, "PBEsol": -3.19}, "principal_values_in_HSE06_MHz": [-25.5, -15.5, -15.5], "axis_of_b_in_HSE06": "-0.20 0.94 0.28"}, {"nucleus": "²⁹Si", "count": 1, "place_Å": "1.12 -2.93 0.00", "from_the_nearest_atom_with_the_most_spin_Å": 3.13, "neighbours": "4 N at 1.73 Å", "spin_on_each_atom": {"HSE06": 0.008, "DD-PBE0": 0.008, "r²SCAN": 0.008, "PBEsol": 0.009}, "spin_in_its_sphere_in_HSE06": {"s": 0.002, "p": 0.003, "d": 0.002}, "isotropic_a_MHz": {"HSE06": -17.7, "DD-PBE0": -17.6, "r²SCAN": -18.3, "PBEsol": -18.1}, "axial_b_MHz": {"HSE06": -1.5, "DD-PBE0": -1.51, "r²SCAN": -1.52, "PBEsol": -1.38}, "principal_values_in_HSE06_MHz": [-20.7, -16.2, -16.1], "axis_of_b_in_HSE06": "0.55 0.84 0.00"}, {"nucleus": "²⁹Si", "count": 2, "place_Å": "-0.07 -0.14 -5.87", "from_the_nearest_atom_with_the_most_spin_Å": 5.87, "neighbours": "4 N at 1.72 to 1.74 Å", "spin_on_each_atom": {"HSE06": 0.004, "DD-PBE0": 0.004, "r²SCAN": 0.004, "PBEsol": 0.005}, "spin_in_its_sphere_in_HSE06": {"s": 0.001, "p": 0.002}, "isotropic_a_MHz": {"HSE06": -10.4, "DD-PBE0": -10.3, "r²SCAN": -11.7, "PBEsol": -13.3}, "axial_b_MHz": {"HSE06": -0.66, "DD-PBE0": -0.65, "r²SCAN": -0.71, "PBEsol": -0.73}, "principal_values_in_HSE06_MHz": [-11.7, -9.75, -9.72], "axis_of_b_in_HSE06": "-0.05 0.77 0.63"}, {"nucleus": "¹⁴N", "count": 1, "place_Å": "-1.45 -1.16 0.00", "from_the_nearest_atom_with_the_most_spin_Å": 1.85, "neighbours": "2 Si at 1.75 Å and 1 As at 1.85 Å", "spin_on_each_atom": {"HSE06": 0.027, "DD-PBE0": 0.027, "r²SCAN": 0.026, "PBEsol": 0.036}, "spin_in_its_sphere_in_HSE06": {"s": 0.003, "p": 0.014}, "isotropic_a_MHz": {"HSE06": 8.31, "DD-PBE0": 8.38, "r²SCAN": 9.02, "PBEsol": 11.3}, "core's_part_of_a_in_HSE06_MHz": -1.02, "axial_b_MHz": {"HSE06": 1.55, "DD-PBE0": 1.56, "r²SCAN": 1.55, "PBEsol": 1.8}, "principal_values_in_HSE06_MHz": [11.4, 6.89, 6.63], "axis_of_b_in_HSE06": "0.39 0.92 0.00", "quadrupole_coupling_eQVzz/h_MHz": {"HSE06": -3.35, "DD-PBE0": -3.35, "r²SCAN": -3.28, "PBEsol": -3.1}, "η_in_HSE06": 0.58}, {"nucleus": "¹⁴N", "count": 2, "place_Å": "-0.10 0.82 4.45", "from_the_nearest_atom_with_the_most_spin_Å": 4.52, "neighbours": "3 Si at 1.72 to 1.74 Å", "spin_on_each_atom": {"HSE06": 0.012, "DD-PBE0": 0.012, "r²SCAN": 0.013, "PBEsol": 0.013}, "spin_in_its_sphere_in_HSE06": {"s": 0.002, "p": 0.005}, "isotropic_a_MHz": {"HSE06": 6.58, "DD-PBE0": 6.57, "r²SCAN": 7.16, "PBEsol": 6.97}, "core's_part_of_a_in_HSE06_MHz": -0.29, "axial_b_MHz": {"HSE06": 0.53, "DD-PBE0": 0.53, "r²SCAN": 0.55, "PBEsol": 0.52}, "principal_values_in_HSE06_MHz": [7.64, 6.1, 6.0], "axis_of_b_in_HSE06": "-0.06 0.03 1.00", "quadrupole_coupling_eQVzz/h_MHz": {"HSE06": -2.15, "DD-PBE0": -2.16, "r²SCAN": -2.08, "PBEsol": -2.01}, "η_in_HSE06": 0.24}], "agreement_between_methods": {"about": "Each is against HSE06. The overlap is 1 − Σ|s − s′|/Σ(|s| + |s′|) over all atoms, and is 1 where their spins are the same. The counts and the mean are over the shells above that have a principal value of 5 MHz or more in HSE06, and the mean is of the changes' sizes, in the principal value whose axis lies nearest to that of HSE06's largest. DD-PBE0 has nearly HSE06's share of exact exchange in this host, so their agreement is little test.", "DD-PBE0": {"overlap_of_the_atoms'_spins": 1.0, "shells_with_the_same_sign_of_a": "8 of 8", "same_strongest_shell": true, "mean_change_in_the_largest_principal_value_percent": 0}, "r²SCAN": {"overlap_of_the_atoms'_spins": 0.99, "shells_with_the_same_sign_of_a": "8 of 8", "same_strongest_shell": true, "mean_change_in_the_largest_principal_value_percent": 6}, "PBEsol": {"overlap_of_the_atoms'_spins": 0.95, "shells_with_the_same_sign_of_a": "8 of 8", "same_strongest_shell": true, "mean_change_in_the_largest_principal_value_percent": 10}}, "host_crystal": {"space_group": "P6_3/m", "primitive_cell_Å": ["0.0000 0.0000 -2.9061", "3.8027 -6.5865 0.0000", "-7.6055 0.0000 0.0000"], "supercell_matrix": [[0, 2, 1], [0, 1, -1], [-4, -1, 0]], "nearest_image_Å": 13.2}, "run_times": ["a rough start in PBEsol or PBEsol+U, an HSE06 relaxation, and the couplings in HSE06 and then in the three other methods, in VASP (168 atoms): 3,875 s on 16 vCPUs (AMD EPYC)."]}